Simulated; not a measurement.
{"formula": "Bi2S3", "space_group": "Pnma", "property": "the elastic constants, and the bulk, shear and Young's moduli", "method": {"name": "small strains, starting from the crystal as relaxed in r²SCAN+rVV10", "program": "our DFT code", "run_in": "r²SCAN+rVV10", "as_run": ["Our DFT code strained the relaxed crystal, in r²SCAN+rVV10."], "by_quantity": ["bulk modulus: r²SCAN+rVV10, Hill's mean"], "in_general": "The cell is strained slightly along each independent direction, its atoms are relaxed, and the elastic constants are read from the stresses, in the ground state's own method and magnetic order. The moduli are Hill's means for a dense polycrystal at 0 K. They say how a perfect crystal gives at first, and nothing of when it yields or breaks. Our DFT code, VASP or ABINIT gives the forces and stresses, and our own scripts fit the constants to them. Outside our DFT code they also relax the atoms, and they correct VASP's stress for its cutoff."}, "notes": ["Our DFT code strained the relaxed crystal, in r²SCAN+rVV10."], "caution": "Some of these results are doubtful; see the notes after them.", "structure": {"cell": {"a": 11.361, "b": 3.987, "c": 11.076}, "sites": [["Bi", "4c", 0.0132, 0.25, 0.1742], ["Bi", "4c", 0.3393, 0.25, 0.9672], ["S", "4c", 0.0491, 0.25, 0.6286], ["S", "4c", 0.2141, 0.25, 0.3067], ["S", "4c", 0.3784, 0.25, 0.5573]], "relaxed_in": "r²SCAN+rVV10", "starting_structure": "a measured one from the Crystallography Open Database"}, "values": {"bulk_modulus_in_GPa": 36, "shear_modulus_in_GPa": 19, "Young's_modulus_in_GPa": 49}, "notes_on_the_results": {"notes": ["Elastic constants in GPa (atoms relaxed under strains of about 1%, x along a and y in the plane of a and b): C₁₁ = 43.3, C₁₂ = 22.8, C₁₃ = 18.9, C₂₂ = 94.3, C₂₃ = 28.7, C₃₃ = 68.7, C₄₄ = 33.7, C₅₅ = 23.8, C₆₆ = 7.2.", "A polycrystal, by Hill's mean: bulk modulus 36.2 GPa, shear modulus 19.1 GPa, Young's modulus 48.7 GPa, Poisson's ratio 0.28. The crystal is so anisotropic that the mean is only a rough guide, since Reuss's and Voigt's bounds put the shear modulus between 16.2 and 22.0 GPa."]}, "run_times": {"this_calculation": ["Our DFT code, r²SCAN+rVV10 relaxation in a fixed cell for the elastic constants, 7 runs (20 atoms, 40 k-points): from 30 s (3 steps) to 2.8 min (7 steps) on 16 vCPUs, summing to 10 min."]}}